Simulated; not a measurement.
{"formula": "KPb2InCl6", "space_group": "R3", "property": "refractive index and optical absorption", "method": {"name": "r²SCAN+rVV10 by independent particles, moved to HSE06's gap, without excitons, local fields, phonons or spin–orbit coupling", "program": "dft", "known_error": "In our tests on 54 crystals with direct gaps over 1.2 eV, it missed the refractive index measured below the gap by 3% on average, while Abbe numbers were about a quarter too high, and absorption near the edge was often only half the measured."}, "notes": ["If p, d or f levels of Pb form a band edge, spin–orbit coupling mixes them, which can brighten a weak or forbidden transition, though not one that parity forbids, and can shrink the spread between polarisations.", "The onsets share the error of HSE06's gap. In our tests on 56 compounds of Tl, Pb or Bi, HSE06 without spin–orbit coupling missed the measured gap by 0.5 eV on average, and was usually too wide.", "If this is a halide perovskite, its gap with the coupling is far too narrow: in our tests by 0.5 eV with germanium, and in static cubic cells by 1.1 to 2.1 with tin and 1.5 with lead.", "Coordinates of k are in the reciprocal axes of the conventional cell.", "The remaining notes are on the crystal's structure and ground state.", "Without spin–orbit coupling, the gap in r²SCAN+rVV10 of a halide of Tl or Pb is typically about 10% too narrow.", "With spin–orbit coupling a gap in r²SCAN+rVV10 is usually too narrow, so it needn't be nearer the real one than the gap without."], "caution": "Some of these results are doubtful; see the notes after them.", "structure": {"cell": {"a": 7.925, "c": 16.891}, "sites": [["K", "3a", 0, 0, 0], ["Pb", "3a", 0, 0, 0.244], ["Pb", "3a", 0, 0, 0.7349], ["In", "3a", 0, 0, 0.493], ["Cl", "9b", 0.0743, 0.395, 0.2913], ["Cl", "9b", 0.0875, 0.7138, 0.8058]], "relaxed_in": "r²SCAN+rVV10", "starting_structure": "a calculated one from the Alexandria database"}, "values": {"refractive_index_at_long_wavelengths": 1.99, "electronic_permittivity": 3.98, "refractive_index_at_589_nm": 2.08, "refractive_index_at_589_nm_by_polarisation": {"across c": 2.07, "along c": 2.08}, "birefringence_at_long_wavelengths": 0.006, "birefringence_at_589_nm": 0.009, "abbe_number": 16, "onset_of_direct_absorption_at_1_per_μm_eV": 3.63, "onset_above_band_gap_eV": 0.0, "onset_of_direct_absorption_at_10_per_μm_eV": 3.81, "direct_absorption_at_589_nm_per_μm": 0, "efficiency_of_an_ideal_solar_cell_0.5_μm_thick_by_direct_absorption_percent": 0.8}, "ground_state": {"method": "r²SCAN+rVV10", "program": "dft", "energy_above_hull_meV_per_atom": 65, "magnetic_order": "none"}, "notes_on_the_results": {"notes": ["Every transition is moved up by 0.52 eV, which makes the least direct gap 3.63 eV, as in HSE06. That is also its band gap.", "The transition across r²SCAN+rVV10's least direct gap, at the zone-boundary point k = (0, 0, 1.5), is weak: its Kane energy 2|p|²/m is 0.98 eV, as a mean over polarisations (0.00 across c and 2.9 along c). The first transition at that point whose mean Kane energy is 1 eV or more lies 1.83 eV higher.", "Some polarisation reaches 1 per μm at 3.63 eV, and at 3.77 eV all of them do, a spread of 0.14 eV. By axis, it is first reached at 3.77 eV across c and 3.63 eV along c.", "Up to 11 eV, the mean ε₂, smoothed by 0.1 eV, has peaks of 1.4 at 3.9 eV, 3.9 at 4.8 eV and 6.6 at 6.3 eV.", "Spin–orbit coupling, which is left out, narrows the least direct gap by 0.45 eV, and may move the onsets by as much. A solar cell's efficiency could be far from this one.", "The remaining notes are on the crystal's structure and ground state.", "The crystal's relaxation moved far from the starting structure."]}, "run_times": {"this_property": ["HSE06 single point with band energies (10 atoms, 3×3×3 k-mesh, bands at 4 k-points): 23 s on 16 vCPUs (AMD EPYC).", "r²SCAN+rVV10 single point with independent-particle optics (10 atoms, 4×4×4 k-mesh, 100 bands, k·p interpolation between the k-points): 37 s on 4 vCPUs (Intel Xeon).", "r²SCAN+rVV10 single point with independent-particle optics (10 atoms, 4×4×4 k-mesh, 1 k-point for the optics, 23 empty bands): 28 s on 4 vCPUs (Intel Xeon).", "Together these used 10 vCPU-minutes."]}}